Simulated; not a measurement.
{"formula": "Hf5Mn4In", "space_group": "P4/mmm", "property": "orbital make-up of the electronic states", "method": {"name": "r²SCAN, with Löwdin's projections of the states", "program": "our DFT code", "known_error": "In our tests on 61 crystals, our DFT code and VASP agreed within 0.05 eV on a centre and 1 point on a share nine times in ten, but another choice of orbitals often changes a share by 10 to 60% of itself, and typically moves a centre by 0.1 eV, or by 0.3 for an early metal's d and 0.7 for a metal's p."}, "notes": ["Our DFT code projects the states on free atoms' orbitals, made orthogonal by Löwdin's method, and our own script averages over energy, so counts and shares are approximate.", "A shell's centre is the mean energy of the middle 80% of its filled states, over all its element's atoms, and its marks are the means around their 10% and 90% points. Its count includes its share of the bonds, so a formally empty shell has one too.", "Energies are from the Fermi level, and states are counted down to −12 eV, or −17 for Hf 5d, In 5s and In 5p. A shell may have gaps between its marks, so its centre is a mean and needn't be a level. Weight in a distant band can pull a mark far out, and the centre too.", "Densities of states are of both spins, and are converged to about 5%, except beside narrow peaks and in dips. Those at the Fermi level are averaged over about 0.1 eV, so beside a steep edge they take in its tail.", "The rest of the states lies in shells that aren't named, such as most elements' outer s, or in no orbital, as between the atoms. Most metals' empty p shells aren't projected on, so their neighbours' counts and shares take in part of that weight.", "These states are calculated without spin–orbit coupling, which would split Hf 5d and In 5p.", "The remaining notes are on the crystal's structure and ground state.", "r²SCAN can give a metal moments that are too large, or that the real one lacks, and can choose the wrong order.", "r²SCAN's large moments on Mn made several metals' volumes over 5% too large in our tests."], "caution": "The crystal's structure or ground state is in some doubt; see the notes after the results.", "values": {"filled_shells": {"Hf 5d": {"electrons_per_atom": 3.2, "centre_eV": -2.11, "lower_mark_eV": -4.1, "upper_mark_eV": -0.5}, "Mn 3d": {"electrons_per_atom": 5.8, "centre_eV": -1.93, "lower_mark_eV": -3.4, "upper_mark_eV": -0.6}, "In 5s": {"electrons_per_atom": 1.0, "centre_eV": -6.49, "lower_mark_eV": -9.0, "upper_mark_eV": -3.0}, "In 5p": {"electrons_per_atom": 2.4, "centre_eV": -3.15, "lower_mark_eV": -7.1, "upper_mark_eV": -0.7}}, "states_at_the_fermi_level_per_eV_per_atom": 0.67, "mean_states_per_eV_per_atom_in_ranges_from_the_fermi_level": {"−1.5 to 0 eV": 1.19, "−0.3 to 0 eV": 0.79, "0 to 0.3 eV": 0.66, "0 to 1.5 eV": 0.82}, "shares_at_the_fermi_level_percent": {"Hf 5d": 40, "Mn 3d": 40, "In 5p": 3, "the rest": 17}, "states_at_the_fermi_level_per_eV_per_atom_of_its_element": {"Hf 5d": 0.54, "Mn 3d": 0.67, "In 5s": 0.01, "In 5p": 0.22}}, "structure": {"cell": {"a": 3.197, "c": 17.42}, "sites": [["Hf", "1a", 0, 0, 0], ["Hf", "2g", 0, 0, 0.2053], ["Hf", "2g", 0, 0, 0.379], ["Mn", "2h", 0.5, 0.5, 0.1045], ["Mn", "2h", 0.5, 0.5, 0.2965], ["In", "1d", 0.5, 0.5, 0.5]], "relaxed_in": "r²SCAN", "starting_structure": "a calculated one from the Alexandria database"}, "ground_state": {"method": "r²SCAN", "program": "our DFT code", "energy_above_hull_meV_per_atom": 125, "magnetic_order": "antiferromagnetic", "kind_of_order_is_decided_in_this_method": false}, "notes_on_the_results": {"notes": ["Within 1.5 eV of the Fermi level the density of states, per eV and atom and averaged over about 0.1 eV, is highest (1.73) at −1.30 eV. It stays above half of that from −1.63 to −0.38 eV, which reaches beyond those 1.5 eV. Within 1.5 eV of the Fermi level it is lowest (0.55) at +0.65 eV.", "The remaining notes are on the crystal's structure and ground state.", "The magnetic order is undecided, since the lowest states are too close to rank with confidence."]}, "run_times": {"this_property": ["Our DFT code, r²SCAN single point with density of states (20 atoms, 363 k-points, 1,323-point k-mesh for the density of states, spin-polarised): 8.3 min on 16 vCPUs (Intel Xeon)."]}}